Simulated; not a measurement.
{"material": "amorphous Al₆₁P₂₅Si₁₄ oxide", "family": "silicate glasses and oxynitrides", "design": {"base": "Al", "second": "Si", "second_percent": 14, "third": "P", "third_percent": 25, "fourth": null, "fourth_percent": 0, "nitrogen": 0}, "nominal_atomic_percent": {"Al": 21.63, "O": 64.54, "P": 8.87, "Si": 4.96}, "method": "One cell of this glass, which learned potentials quenched from the melt and DFT then relaxed. One cell's values scatter about the glass's. Springs kept the hot anions from pairing. So fast a quench leaves more disorder than a real glass has, and the composition may really crystallise or unmix. VASP then calculated the cells in r²SCAN+rVV10 at one k-point, without spin. A cell counts as relaxed if no force is over 0.15 eV/Å. A learned potential proposes how the ions follow a strain or a field, and directions in which it slides are pinned. That can leave one cell's modulus a fifth too high. The moduli are Voigt's averages, an upper bound. Neighbours are counted within 1.32 times the cation's usual distance to its three nearest anions, and their means are over the cations. The mean bond length averages each kind of bond's median. The formation energy is from the elements' crystals and molecules, whose runs had their own cutoff and k-meshes, with no correction. The electrons' responses are plain r²SCAN's. The spectrum is of independent electrons on a finer mesh, with the empty bands raised by HSE06's shift. Tauc's line is fitted where α is 30,000 to 200,000 per cm, and no gap is given where it ends well below the cells' lowest transitions. The index is at 633 nm, from ε∞ in a finite field, with that spectrum's dispersion.", "check_against_measurements": {"summary": "Against measurements on dense films and bulk glasses of oxides and oxynitrides, this method's mean error, and its root-mean-square error in a change, were: density 1% low and 5% (45 cases); Young's modulus 18% low and 21% (29 cases); index 1% high and 3% (34 cases); dielectric constant κ 3% low and 37% (76 cases); Tauc gap 13% low and 23% (31 cases, and 1 with no value). Over amorphous materials of all sorts, they were 1% high and 2% for 50 bond lengths, and 1% high and 13% for 53 coordination numbers. No formation energy or thermal conductivity was compared.", "properties": {"density": {"bar": "met", "least_change_taken_as_resolved": "12%"}, "Young's modulus": {"bar": "missed, with an error in a change of 21% (23% among films), against a bar of 11% and 64% for predicting no change", "least_change_taken_as_resolved": "26%"}, "refractive index": {"bar": "missed, with an error in a change of 4.1% among films, against a bar of 3.5% and 19% for predicting no change", "least_change_taken_as_resolved": "7%"}, "dielectric constant κ": {"bar": "missed, with an error in a change of 37% (45% among films), against a bar of 15% and 90% for predicting no change", "least_change_taken_as_resolved": "45%"}, "Tauc gap": {"bar": "missed, with an error in a change of 23%, against a bar of 9% and 39% for predicting no change", "least_change_taken_as_resolved": "26%"}, "mean bond length": {"bar": "missed, with an error in a change of 2.7% among films, against a bar of 2% and 22% for predicting no change", "least_change_taken_as_resolved": "4%"}, "mean coordination number": {"bar": "missed, with an error in a change of 13% (15% among films), against a bar of 10% and 69% for predicting no change", "least_change_taken_as_resolved": "17%"}}}, "atoms_in_the_cell": {"Al": 23, "O": 67, "P": 9, "Si": 5}, "density_g_per_cm3": 2.796, "youngs_modulus_gpa": 98.393, "mean_coordination": 4.27, "mean_bond_length_angstrom": 1.714, "formation_energy_ev_per_atom": -2.949, "static_dielectric_constant": 6.078, "refractive_index": 1.581, "tauc_gap_ev": 6.515, "bulk_modulus_gpa": 63.647, "shear_modulus_gpa": 39.599, "electronic_dielectric_constant": 2.47, "hse06_gap_between_levels_at_gamma_ev": 5.764, "failures": [], "structure_from_the_learned_potential": {"cubic_cell_side_angstrom": 10.773, "positions_angstrom": {"Al": [[7.234, 1.493, 10.25], [7.993, 9.952, 3.563], [2.194, 7.272, 5.034], [6.444, 4.883, 6.373], [2.986, 9.326, 10.61], [8.567, 4.475, 4.14], [4.886, 2.774, 6.007], [1.953, 0.231, 8.865], [2.45, 3.885, 1.931], [10.125, 0.415, 7.049], [5.501, 3.444, 3.349], [7.693, 7.319, 5.234], [1.972, 7.829, 8.005], [10.633, 9.099, 9.065], [2.054, 0.537, 1.418], [2.192, 1.35, 6.074], [3.522, 7.017, 1.908], [4.412, 3.438, 8.94], [4.011, 6.582, 6.946], [1.206, 8.416, 2.487], [0.126, 2.472, 1.227], [8.055, 6.2, 0.165], [3.105, 5.989, 10.266]], "O": [[2.635, 7.593, 3.338], [0.49, 9.404, 3.677], [5.191, 7.372, 1.889], [5.018, 3.848, 1.762], [6.625, 7.172, 3.83], [6.57, 8.533, 8.944], [7.002, 1.907, 1.244], [3.21, 7.615, 0.241], [10.295, 9.836, 6.051], [9.927, 3.516, 7.527], [8.898, 9.242, 8.571], [5.007, 3.874, 7.391], [0.486, 7.381, 5.239], [4.568, 4.904, 10.023], [4.694, 10.333, 4.613], [2.792, 0.556, 7.42], [0.448, 1.699, 6.212], [1.98, 9.2, 9.14], [9.305, 2.625, 1.949], [7.94, 1.009, 3.415], [3.089, 2.917, 5.902], [6.442, 0.317, 9.136], [9.497, 5.441, 3.039], [1.641, 2.15, 2.106], [0.291, 7.66, 8.197], [8.591, 0.34, 10.747], [7.612, 7.303, 1.46], [0.539, 2.778, 10.239], [0.933, 4.22, 5.575], [2.657, 2.998, 8.714], [2.932, 8.004, 6.463], [9.433, 3.207, 4.902], [2.999, 5.704, 5.645], [7.487, 3.653, 7.174], [3.205, 6.617, 8.517], [7.86, 5.524, 5.337], [0.068, 0.629, 1.033], [6.997, 4.859, 0.29], [4.52, 9.58, 9.63], [8.295, 2.622, 9.316], [10.278, 9.204, 0.041], [0.59, 4.346, 1.787], [2.992, 5.493, 1.338], [8.908, 8.397, 4.377], [9.152, 9.9, 2.129], [2.9, 4.127, 3.612], [5.587, 4.052, 4.983], [1.998, 9.488, 1.38], [4.732, 1.938, 3.922], [1.644, 5.016, 9.824], [5.664, 6.419, 6.622], [6.644, 9.31, 2.58], [3.703, 0.318, 2.332], [8.683, 1.411, 7.171], [2.558, 0.744, 4.484], [7.932, 7.681, 6.938], [5.398, 9.774, 7.223], [5.651, 2.732, 10.067], [8.236, 6.865, 9.308], [2.608, 0.428, 10.491], [0.443, 6.903, 1.984], [9.655, 5.616, 0.542], [7.348, 3.406, 3.184], [5.744, 1.332, 6.286], [0.198, 0.083, 8.544], [2.855, 3.217, 0.295], [7.163, 9.974, 5.21]], "P": [[7.952, 2.129, 2.408], [3.908, 0.62, 3.783], [6.537, 7.8, 2.433], [1.851, 3.511, 9.947], [10.436, 5.608, 1.839], [5.697, 9.834, 8.751], [7.991, 8.052, 8.39], [8.538, 2.8, 7.832], [9.649, 10.389, 0.791]], "Si": [[5.619, 4.096, 0.283], [10.543, 3.205, 6.017], [2.483, 4.24, 5.129], [10.451, 8.742, 4.897], [5.839, 10.587, 5.826]]}}, "structure_relaxed_by_dft": {"cubic_cell_side_angstrom": 10.784, "positions_angstrom": {"Al": [[7.232, 1.49, 10.258], [8.009, 9.972, 3.561], [2.207, 7.285, 5.037], [6.449, 4.888, 6.38], [2.986, 9.326, 10.611], [8.583, 4.476, 4.144], [4.889, 2.79, 6.015], [1.946, 0.221, 8.879], [2.441, 3.891, 1.935], [10.143, 0.425, 7.051], [5.525, 3.436, 3.351], [7.727, 7.313, 5.243], [1.958, 7.822, 8.013], [10.636, 9.107, 9.07], [2.052, 0.522, 1.421], [2.196, 1.363, 6.093], [3.531, 7.021, 1.91], [4.422, 3.442, 8.946], [4.015, 6.594, 6.962], [1.201, 8.415, 2.485], [0.128, 2.466, 1.22], [8.06, 6.204, 0.161], [3.116, 5.993, 10.278]], "O": [[2.633, 7.598, 3.338], [0.495, 9.419, 3.671], [5.197, 7.38, 1.925], [5.034, 3.864, 1.775], [6.664, 7.178, 3.837], [6.572, 8.544, 8.944], [7.012, 1.926, 1.238], [3.233, 7.621, 0.24], [10.326, 9.859, 6.051], [9.919, 3.518, 7.546], [8.898, 9.249, 8.579], [5.016, 3.884, 7.397], [0.495, 7.392, 5.235], [4.574, 4.905, 10.035], [4.71, 10.348, 4.609], [2.786, 0.554, 7.437], [0.453, 1.717, 6.232], [1.958, 9.199, 9.151], [9.319, 2.625, 1.935], [7.956, 1.013, 3.394], [3.093, 2.926, 5.911], [6.435, 0.306, 9.155], [9.51, 5.437, 3.038], [1.644, 2.141, 2.099], [0.273, 7.668, 8.193], [8.593, 0.344, 10.77], [7.606, 7.307, 1.453], [0.552, 2.779, 10.248], [0.936, 4.252, 5.636], [2.667, 3.013, 8.727], [2.93, 8.011, 6.479], [9.462, 3.215, 4.903], [3.019, 5.718, 5.647], [7.491, 3.647, 7.171], [3.199, 6.621, 8.529], [7.875, 5.523, 5.345], [0.065, 0.621, 1.027], [7.011, 4.857, 0.282], [4.501, 9.577, 9.596], [8.285, 2.615, 9.315], [10.272, 9.214, 0.032], [0.584, 4.349, 1.777], [2.994, 5.498, 1.342], [8.924, 8.41, 4.391], [9.163, 9.906, 2.128], [2.848, 4.13, 3.622], [5.595, 4.053, 4.982], [1.985, 9.482, 1.368], [4.737, 1.938, 3.901], [1.651, 5.017, 9.844], [5.67, 6.422, 6.639], [6.659, 9.314, 2.585], [3.687, 0.294, 2.347], [8.691, 1.408, 7.175], [2.576, 0.755, 4.51], [7.932, 7.69, 6.948], [5.418, 9.789, 7.221], [5.651, 2.728, 10.078], [8.234, 6.88, 9.323], [2.606, 0.415, 10.502], [0.445, 6.897, 1.993], [9.661, 5.63, 0.545], [7.372, 3.409, 3.185], [5.731, 1.342, 6.291], [0.19, 0.082, 8.554], [2.861, 3.222, 0.304], [7.189, 10.02, 5.207]], "P": [[7.968, 2.137, 2.398], [3.913, 0.622, 3.789], [6.551, 7.806, 2.443], [1.863, 3.515, 9.965], [10.444, 5.609, 1.837], [5.697, 9.841, 8.75], [7.994, 8.059, 8.398], [8.533, 2.795, 7.834], [9.655, 10.397, 0.789]], "Si": [[5.628, 4.096, 0.287], [10.556, 3.223, 6.039], [2.476, 4.256, 5.148], [10.469, 8.76, 4.899], [5.854, 10.609, 5.825]]}}, "run_times": ["melt and quench on the learned potential PET-MAD-S 1.6 (with VASP's single points, to correct its pressure), 6 runs (99 to 104 atoms): 5,764 to 6,288 s each on 4 vCPUs (AMD EPYC).", "r²SCAN+rVV10 relaxation in VASP, 6 runs (99 to 104 atoms): 191 to 401 s each on 16 vCPUs (AMD EPYC, Intel Xeon).", "r²SCAN response to a field in VASP, 4 runs (99 to 104 atoms): 977 to 1,366 s each on 16 vCPUs (AMD EPYC).", "r²SCAN+rVV10 force constants in VASP, 4 runs (99 to 104 atoms): 395 to 667 s each on 16 vCPUs (AMD EPYC, Intel Xeon).", "r²SCAN+rVV10 elastic constants in VASP, 6 runs (99 to 104 atoms): 562 to 1,128 s each on 16 vCPUs (AMD EPYC, Intel Xeon).", "HSE06 levels in VASP, 4 runs (99 to 104 atoms): 111 to 160 s each on 16 vCPUs (AMD EPYC, Intel Xeon).", "r²SCAN optical spectrum in VASP, 4 runs (99 to 104 atoms): 382 to 543 s each on 16 vCPUs (AMD EPYC, Intel Xeon)."]}